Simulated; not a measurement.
{"formula": "KPu2Cl6", "space_group": "P-31m", "property": "relaxed structure and formation energy", "method": {"name": "r²SCAN+U (U = 1 eV on Pu)", "program": "dft", "known_error": "On 18 oxides and halides of Np and Pu in our tests, each left out of the fit of its elements' energies, it missed measured formation enthalpies by 0.04 eV per atom on average, but, partly against estimated enthalpies, it put some halides 0.05 to 0.27 too low."}, "notes": ["A learned potential took the relaxation's first steps, and DFT finished it. No distortion of lower symmetry was looked for, except any that an order of spins or orbitals brings, so the crystal may be unstable against one.", "The values with spin–orbit coupling rest on a further run, with no atom moved and the spins started along c. All the others leave it out.", "The hull is built from a list of measured and predicted phases of these elements, in the same method. Most of those were relaxed by a learned potential and then loosely by DFT, which in a few left the potential's cell as it was.", "The energies of the metals with a U, and of O₂, F₂ and Cl₂, each have a shift that is fitted to measured formation enthalpies.", "The density takes Pu's mass number as 244.", "The formation energy is relative to bcc K, Pu's fitted energy and Cl₂'s fitted energy.", "Our list of phases has no other structure of this formula, so none was compared.", "In our tests, r²SCAN+U put plutonium's dihalides, Pu₂Cl₅ and Pu₂Br₅ 40 to 110 meV per atom below mixtures of the metal and the trihalide. That is doubtful, since a study of the phase diagram of Pu and PuCl₃ found no lower chloride (Los Alamos report LADC-5728).", "The moments on plutonium are the spins alone, without the orbital moment, which opposes the spin and is usually as large or larger. The real moments on plutonium, and their order, may be quite different, or they may vanish. With five 5f electrons plutonium's real moment is about 1 μB at most, and with six it is zero, so a larger spin here doesn't mean a larger real moment.", "Plutonium has no stable isotope, so this crystal is radioactive.", "Its two gaps alone don't show whether spin–orbit coupling has inverted the bands.", "The formation energy isn't corrected for spin–orbit coupling.", "In our tests on NpO₂ and PuO₂, the gap in r²SCAN+U was 0.9 to 1.4 eV too narrow (against the measured gaps in McCleskey et al., J. Appl. Phys. 113, 013515, 2013).", "r²SCAN+U can choose the wrong magnetic order, or give one to a crystal that really has none."], "caution": "Some of these results are doubtful; see the notes after them.", "structure": {"cell": {"a": 7.356, "c": 6.511}, "sites": [["K", "1a", 0, 0, 0], ["Pu", "2d", "1/3", "2/3", 0.5], ["Cl", "6k", 0.3618, 0, 0.2656]], "relaxed_in": "r²SCAN+U (U = 1 eV on Pu)", "before_relaxation": {"source": "a calculated one from the Alexandria database", "space_group": "P-31m", "cell": {"a": 7.257, "c": 6.802}, "sites": [["K", "1a", 0, 0, 0], ["Pu", "2d", "1/3", "2/3", 0.5], ["Cl", "6k", 0.3659, 0, 0.2717]]}}, "values": {"formation_energy_eV_per_atom": -2.378, "energy_above_hull_meV_per_atom": 24, "band_gap_eV": 0.14, "gap_is_direct": false, "least_direct_gap_eV": 0.16, "density_g_per_cm3": 4.03, "volume_Å3_per_atom": 33.9, "magnetic_order": "ferromagnetic", "kind_of_order_is_decided_in_this_method": false, "net_moment_μB_per_formula_unit": 11.0, "band_gap_with_spin_orbit_eV": 0.26, "dimensions_of_bonding": 3, "is_polar": false, "nearest_neighbours_Å": {"Pu–Cl": 2.81, "K–Cl": 3.17}, "neighbours": {"K": "6 Cl at 3.17 Å [KCl₆ octahedron, angles 87 to 93°]", "Pu": "6 Cl at 2.81 Å [PuCl₆ octahedron, angles 82 to 93°]", "Cl": "2 Pu at 2.81 Å (98° apart) and 1 K at 3.17 Å"}, "lowest_mixture_of_other_formulas": [{"formula": "Pu2Cl5", "space_group": "C2/c", "share_of_atoms": 0.544, "formation_energy_eV_per_atom": -2.451, "structure_is_from": "OQMD"}, {"formula": "K2PuCl5", "space_group": "Pnma", "share_of_atoms": 0.444, "formation_energy_eV_per_atom": -2.403, "structure_is_from": "the Materials Project"}, {"formula": "Pu", "share_of_atoms": 0.011}], "energy_above_that_mixture_meV_per_atom": 24}, "notes_on_the_results": {"notes": ["Through its 6 Cl, Pu shares edges with 3 Pu. That count leaves out K.", "The relaxed crystal is itself among the listed phases, one from Alexandria.", "The lowest calculated mixture of competing phases rests on the fitted energy of Pu, with which that metal's compounds can be off by 1 eV for each of its atoms. Alloys and other metal-rich compounds of Pu are left out in r²SCAN+U, and one of them might lower the mixture.", "The magnetic order is undecided, since the lowest states are too close to rank with confidence.", "An order of the f orbitals strains the crystal by up to 1.4% and shifts atoms by up to 0.09 Å, which is averaged out in the structure that is given.", "Occupations of the f shells' natural orbitals, out of 1 for each spin, with U = 1 eV on Pu: Pu, majority 1.00 × 2, 0.99 × 3, 0.51, 0.04 and minority 0.03, 0.02 × 2, 0.01 × 3, 0.00. These 5f orbitals are found without spin–orbit coupling, which would mix them, so the real states are combinations of them.", "The electrons with a U may settle in several states, and this is the lowest that a search found in this cell. The orbitals with a U have less symmetry than the starting structure, and the atoms were free to follow. An order of f orbitals can distort a crystal far more here than it really does.", "The band gap is indirect, from L to M. Both edges of the gap belong to the majority spin. The least direct gap within one spin lies at L."]}, "run_times": {"relaxation_and_ground_state": ["The learned potential PET-OMat, first guess at the structure, which DFT may not use (9 atoms): 10 s on 4 vCPUs (AMD EPYC).", "r²SCAN+U single point, 11 runs (9 atoms, spin-polarised): from 44 s (16 k-points, light settings) to 12 min (4×4×4 k-mesh) on 4 vCPUs (Intel Xeon), summing to 36 min.", "r²SCAN+U single point, 12 runs (spin-polarised): from 32 s to 7.5 min (both of those: 18 atoms, 32 k-points, light settings) on 16 vCPUs, summing to 23 min.", "r²SCAN+U search for the lowest filling of the orbitals, 3 runs (9 atoms, spin-polarised, light settings): from 53 s to 6.2 min (both of those: 8 k-points) on 4 vCPUs (Intel Xeon), summing to 13 min.", "r²SCAN+U relaxation, 5 runs (spin-polarised): from 2.1 min (9 atoms, 120 k-points, 2 steps) to 7.0 min (18 atoms, 60 k-points, 2 steps) on 16 vCPUs, summing to 22 min.", "r²SCAN+U single point, with its SCF unconverged (9 atoms, 32 k-points, spin-polarised): 4.7 min on 4 vCPUs (Intel Xeon).", "r²SCAN+U single point with band energies, 2 runs (9 atoms, 120 k-points, spin-polarised): 2.3 min (bands at 20 k-points) and 2.5 min (bands at 127 k-points) on 16 vCPUs (Intel Xeon).", "r²SCAN+U single point with band energies (9 atoms, 48 k-points, bands at 14 k-points, spin-polarised): 3.1 min on 4 vCPUs (Intel Xeon).", "r²SCAN+U+SOC single point with band energies, 2 runs (9 atoms, 48 k-points): 18 min (bands at 14 k-points) and 58 min (with a search for the band edges over many further k-points) on 16 vCPUs (Intel Xeon).", "Together these used 37 vCPU-hours."]}}